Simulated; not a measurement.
{"formula": "Li2SrSiSe4", "space_group": "I-42m", "property": "refractive index and optical absorption", "method": {"name": "r²SCAN by independent particles, moved to HSE06's gap, without excitons, local fields, phonons or spin–orbit coupling", "program": "dft", "known_error": "In our tests on 54 crystals with direct gaps over 1.2 eV, it missed the refractive index measured below the gap by 3% on average, while Abbe numbers were about a quarter too high, and absorption near the edge was often only half the measured."}, "notes": ["The onsets share the error of HSE06's gap. In our tests on 150 semiconductors to which it gave 1 to 4 eV, HSE06 missed the measured gap by 0.3 eV on average, and was up to about 1 eV too narrow in ionic ones.", "Coordinates of k are in the reciprocal axes of the conventional cell.", "The remaining notes are on the crystal's structure and ground state.", "The gap in r²SCAN is typically 20 to 30% too narrow, by our tests."], "structure": {"cell": {"a": 6.855, "c": 8.077}, "sites": [["Li", "4d", 0, 0.5, 0.25], ["Sr", "2a", 0, 0, 0], ["Si", "2b", 0, 0, 0.5], ["Se", "8i", 0.1929, 0.1929, 0.3394]], "relaxed_in": "r²SCAN", "starting_structure": "a calculated one, made by putting other elements into a structure from the Materials Project or the Crystallography Open Database and relaxing it with the learned potential PET-OMat"}, "values": {"refractive_index_at_long_wavelengths": 2.25, "electronic_permittivity": 5.06, "refractive_index_at_589_nm": 2.35, "refractive_index_at_589_nm_by_polarisation": {"across c": 2.36, "along c": 2.33}, "birefringence_at_long_wavelengths": 0.026, "birefringence_at_589_nm": 0.032, "abbe_number": 17, "onset_of_direct_absorption_at_1_per_μm_eV": 4.0, "onset_above_band_gap_eV": 1.16, "onset_of_direct_absorption_at_10_per_μm_eV": 4.51, "direct_absorption_at_589_nm_per_μm": 0, "efficiency_of_an_ideal_solar_cell_0.5_μm_thick_by_direct_absorption_percent": 0.5}, "ground_state": {"method": "r²SCAN", "program": "dft", "energy_above_hull_meV_per_atom": 0, "magnetic_order": "none"}, "notes_on_the_results": {"notes": ["Every transition is moved up by 0.45 eV, which makes the least direct gap 2.84 eV, as in HSE06. That is also its band gap.", "The transition across r²SCAN's least direct gap, at the zone-boundary point k = (0, 0, 1), is forbidden or nearly so: its Kane energy 2|p|²/m is under 0.01 eV. The first transition at that point whose mean Kane energy is 1 eV or more lies 1.75 eV higher.", "Direct absorption that is under 1 per μm, but can still matter in a thick piece, begins at the least direct gap of 2.84 eV.", "Some polarisation reaches 1 per μm at 3.94 eV, and at 4.16 eV all of them do, a spread of 0.21 eV. By axis, it is first reached at 3.94 eV across c and 4.16 eV along c.", "Up to 10 eV, the mean ε₂, smoothed by 0.1 eV, has peaks of 9.7 at 6.0 eV and 9.4 at 7.1 eV.", "Sunlight (AM1.5G) offers 2.8 mA/cm² above the band gap of 2.84 eV, of which a film 500 nm thick on a mirror, with no reflection at its front, absorbs 0.2. With only the radiative loss of a perfect absorber with that gap, a film's efficiency would be 0.5%."]}, "run_times": {"this_property": ["HSE06 single point with band energies (8 atoms, 75 k-points, bands at 1 k-point): 27 s on 16 vCPUs (AMD EPYC).", "r²SCAN single point with independent-particle optics (8 atoms, 5×5×5 k-mesh, 83 bands, k·p interpolation between the k-points): 30 s on 4 vCPUs (AMD EPYC).", "r²SCAN single point with independent-particle optics (8 atoms, 5×5×5 k-mesh, 1 k-point for the optics, 20 empty bands): 10 s on 4 vCPUs (AMD EPYC).", "Together these used 9.9 vCPU-minutes."]}}